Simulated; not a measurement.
{"film": "organosilicate glass (SiCOH) with CH₂ as a quarter of its bridges", "guest": "Be", "charge": "0", "method": "Plane-wave PAW DFT in our DFT code, at Γ, in fixed periodic cells with one added atom of the guest. Many starts were proposed by a learned potential, and r²SCAN found every structure here, with a cutoff of 330 eV, coarse grids and a held total spin. Energies are single points at those structures, with a free spin and the program's search for lower electronic states, in r²SCAN, r²SCAN+rVV10 and PBEsol at 570 eV, and in HSE06 and DD-PBE0 at 510 eV. (The cutoffs are smooth, and the program's warnings quote their upper ends, 10% higher.) Another method may prefer another site, spin or path than r²SCAN's. DD-PBE0 is PBE0 with 1/ε∞ of exact exchange, here 0.44. A full shell with a wide gap was tested for a magnetic state only in r²SCAN. There is no spin–orbit coupling, and no thermal or zero-point term. A cell's highest filled and lowest empty Kohn–Sham levels are given where they lie at the guest, shifted for its images, which can put them outside the gap.", "cells": "The film is modelled by 5 periodic cells, with no surface, which were chosen from 12 for a low energy and a wide gap. Each was built from chosen groups, with no dangling bond, by Wooten, Winer and Weaire's bond switching on our own rough springs, at a chosen 1.75 g/cm³, so its chemistry is assumed, and a deposited film has more defects. The learned potential PET-MAD-S 1.6 then relaxed each, with or without a brief anneal, and kept whichever of 50 or more local disturbances lowered it, and r²SCAN+rVV10 relaxed it to zero stress. This record uses 3 of them.", "check_against_measurements": "This film and charge haven't been checked. In the method's main check, which it missed, singly charged ions' barriers in SiO₂ and As₂Se₃ were about a quarter too low. Six looser comparisons were from 56% too low to 31% too high, and four disputed or doubtful measurements were missed by factors of 2 to 9.", "known_errors": "Cells' barriers scatter by a median 21% of their mean. A missed chain leaves a barrier too high, and a missed site too low. Searched twice as hard from another seed, 11 barriers under 2.8 eV moved by a mean of 7% (37% at worst). Higher ones are usually too high: 11 moved by a mean of 12% (39% at worst), mostly downwards. The RPA, at r²SCAN's structures, differed from 113 full shells' barriers by a mean of 4%, and VASP's r²SCAN from 14 barriers by 1%. In cells four times as large, 9 barriers at charge +1 moved by a mean of 1.4%, and 3 other saddles weren't found again. Real films have rarer and deeper traps, and other defects, than a few small cells do.", "film_alone": {"atoms_in_a_cell": {"Si": 32, "C": 16, "O": 48, "H": 32}, "density_g_per_cm3": 1.85, "r²SCAN_permittivity_at_Γ_as_a_median_of_three_cells": {"static": 3.51, "optical": 2.25}, "gap_at_Γ_eV": {"r²SCAN": 5.6, "r²SCAN+rVV10": 5.43, "PBEsol": 5.04, "HSE06": 6.34, "DD-PBE0": 8.67}}, "definitions": "A cell's barrier is the highest top on the lowest chain of hops found that takes the guest from its lowest site to a site at least 10 Å away, and counts from the lowest site. The search, in r²SCAN, pulled the guest from the low sites in many directions, ran elastic bands between some of them, converged the saddles that mattered, and relaxed to both sides of each. The other methods were run only at the first site and r²SCAN's one or two highest tops, so they can miss their own highest. It's that atom's own barrier, with no field and no other defect. The charge is the whole cell's, and the barrier has no correction for its images. The film's strain energy is that of its atoms as they stand, with the guest taken away, over the untouched film. Its lasting change compares the last site with the first, each emptied and relaxed. Two of the film's atoms count as bonded up to 0.33 Å over their covalent radii's sum, unless both are Si, Ge, B or P and they share two or more N, O or C neighbours. A bond is listed as broken or made only if their distance also changes by over 0.5 Å, and a metal's contacts with metals, Si or Ge aren't listed.", "this_charge's_mean_energy_over_the_stablest_at_mid-gap_eV": {"r²SCAN": 0.0, "HSE06": 0.0}, "mean_barrier_eV": {"r²SCAN": 2.94, "r²SCAN+rVV10": 2.91, "PBEsol": 2.74, "HSE06": 3.02, "DD-PBE0": 3.15}, "methods_spread_percent_of_r²SCAN's": 14, "methods_agree_on_the_cells'_order": false, "rates": {"about": "log₁₀ of the rate a second of such a move, from each method's mean barrier, with an assumed prefactor of 10¹³ a second, no field, and the film and the charge unchanged. An error of 0.2 eV is 1.5 powers of ten at 400 °C.", "100 °C": {"r²SCAN": -26.7, "r²SCAN+rVV10": -26.3, "PBEsol": -24.0, "HSE06": -27.8, "DD-PBE0": -29.5, "r²SCAN's_slowest_and_fastest_cells": [-28.8, -23.6]}, "400 °C": {"r²SCAN": -9.0, "r²SCAN+rVV10": -8.8, "PBEsol": -7.5, "HSE06": -9.6, "DD-PBE0": -10.6, "r²SCAN's_slowest_and_fastest_cells": [-10.2, -7.3]}}, "by_cell": {"cell 1": {"search": "6 paths that a learned potential proposed, 212 pulls (10 of them drawing together atoms of the film that had lost a bond) and 18 bands met 178 sites and 35 converged saddles, in 11,887 force calls, of which the last 7,221 gained little or nothing.", "barrier_eV": {"r²SCAN": 3.09, "r²SCAN+rVV10": 3.08, "PBEsol": 2.75, "HSE06": 3.17, "DD-PBE0": 3.38}, "r²SCAN": {"lowest_site": {"film's_bonds_changed": {"broken": {"C–H": 1}}, "neighbours_Å": "H 1.36, O 1.68, C 1.76", "guest's_Bader_charge_e": 1.71, "cell's_moment_μB": 0, "highest_filled_level": {"over_the_film's_valence_edge_eV": 0.85, "share_on_the_guest": 0.13}, "film's_strain_energy_eV": 4.98, "atoms_within_3.6_Å_of_the_guest_xyz": "H -0.79 -1.06 -0.32; O -0.46 0.80 1.41; C 1.34 0.63 -0.95; H 2.04 -0.21 -1.00; Si 0.66 0.77 -2.63; Si -2.11 1.06 1.64; O -2.76 0.95 0.16; Si 0.52 0.68 2.81; O 1.13 -2.34 1.53; Si 2.24 2.07 -0.27; O 2.05 0.47 2.38; O -0.61 1.81 -2.61; O 1.39 2.79 0.96; O 0.10 -0.65 -3.21; H -2.68 -1.77 -0.72; O 0.05 -0.76 3.41; H 1.64 -2.78 -1.36"}, "highest_top": {"distance_from_the_lowest_site_Å": 0.9, "film's_bonds_changed_since_then": {"broken": {"C–H": 1}}, "neighbours_Å": "H 1.42, H 1.44, O 1.60, O 1.70", "guest's_Bader_charge_e": 1.73, "cell's_moment_μB": 0, "highest_filled_level": {"over_the_film's_valence_edge_eV": 2.4, "share_on_the_guest": 0.0}, "film's_strain_energy_eV": 7.34, "atoms_within_3.6_Å_of_the_guest_xyz": "H 0.24 -1.36 -0.31; H 1.06 -0.73 -0.65; O 0.25 0.55 1.48; O -1.63 0.45 0.11; C 1.95 0.30 -1.06; Si -1.42 0.76 1.74; H 2.68 -0.52 -1.04; Si 1.33 0.37 2.79; O 0.14 1.52 -2.74; Si 1.40 0.47 -2.79; Si -3.19 -0.33 -0.37; O -1.81 -0.50 2.65; O 2.06 2.46 0.89; Si 2.88 1.74 -0.34; O 0.81 -0.97 -3.30"}, "hops": [{"top_eV": 3.09, "neighbours_at_the_top_Å": "H 1.42, H 1.44, O 1.60, O 1.70", "next_site_eV": 0.64, "neighbours_there_Å": "H 1.34, O 1.75, C 1.76", "guest_moves_Å": 2.5, "film's_largest_move_Å": 2.0, "lesser_sites_passed": 2}, {"top_eV": 2.19, "neighbours_at_the_top_Å": "H 1.39, H 1.42, C 1.70", "next_site_eV": 0.55, "neighbours_there_Å": "H 1.35, O 1.70, C 1.75", "guest_moves_Å": 3.8, "film's_largest_move_Å": 1.9, "lesser_sites_passed": 4}, {"top_eV": 2.51, "neighbours_at_the_top_Å": "H 1.53, H 1.54, O 1.61, C 1.75", "next_site_eV": 0.5, "neighbours_there_Å": "H 1.34, O 1.68, C 1.77", "guest_moves_Å": 2.5, "film's_largest_move_Å": 2.5, "lesser_sites_passed": 3}, {"top_eV": 2.2, "neighbours_at_the_top_Å": "H 1.45, H 1.47, O 1.64, C 1.81", "next_site_eV": 0.91, "neighbours_there_Å": "O 1.68, C 1.77, C 1.82", "guest_moves_Å": 2.2, "film's_largest_move_Å": 5.5, "lesser_sites_passed": 1}, {"top_eV": 1.87, "neighbours_at_the_top_Å": "O 1.77, C 1.82, O 1.88", "next_site_eV": 0.42, "neighbours_there_Å": "H 1.36, C 1.78, O 1.79", "guest_moves_Å": 1.2, "film's_largest_move_Å": 3.7, "lesser_sites_passed": 1}, {"top_eV": 2.23, "neighbours_at_the_top_Å": "H 1.49, H 1.51, O 1.69, C 1.79", "next_site_eV": 1.28, "neighbours_there_Å": "H 1.33, C 1.68", "guest_moves_Å": 3.3, "film's_largest_move_Å": 2.9, "lesser_sites_passed": 5}], "film's_bonds_changed_at_the_end": {"broken": {"C–H": 1}, "made": {"C–H": 1}}, "lasting_change_in_the_film_eV": 0.0}}, "cell 2": {"search": "12 paths that a learned potential proposed, 143 pulls (35 of them drawing together atoms of the film that had lost a bond) and 7 bands met 149 sites and 51 converged saddles, in 9,264 force calls, of which the last 3,917 gained little or nothing.", "barrier_eV": {"r²SCAN": 2.71, "r²SCAN+rVV10": 2.67, "PBEsol": 2.57, "HSE06": 2.8, "DD-PBE0": 2.93}, "r²SCAN": {"lowest_site": {"film's_bonds_changed": {"broken": {"C–H": 1}}, "neighbours_Å": "H 1.35, O 1.67, C 1.77", "guest's_Bader_charge_e": 1.7, "cell's_moment_μB": 0, "highest_filled_level": {"over_the_film's_valence_edge_eV": 0.73, "share_on_the_guest": 0.12}, "film's_strain_energy_eV": 4.89, "atoms_within_3.6_Å_of_the_guest_xyz": "H -0.62 1.08 -0.53; O 1.66 -0.05 0.20; C -0.34 -1.62 0.64; H -0.70 -2.23 -0.19; Si 1.46 -1.69 0.86; Si 2.87 1.03 -0.12; H 0.43 1.11 -2.85; Si -1.46 -1.78 2.07; H -3.17 -0.52 0.88; O 2.24 2.52 0.01; O 2.15 -1.37 -2.45"}, "highest_top": {"distance_from_the_lowest_site_Å": 6.1, "film's_bonds_changed_since_then": "none", "neighbours_Å": "H 1.33, O 1.69, O 1.73", "guest's_Bader_charge_e": 1.73, "cell's_moment_μB": 0, "film's_strain_energy_eV": 6.56, "atoms_within_3.6_Å_of_the_guest_xyz": "H -0.82 -1.05 -0.03; O -0.13 1.54 0.69; O 1.56 -0.04 0.75; O 0.53 0.50 -2.16; Si 1.57 1.66 0.80; O -2.54 1.25 0.12; Si 2.62 -1.16 0.11; Si -1.65 2.13 1.10; Si 2.18 0.68 -2.08; O 2.70 -0.76 -1.44; H 0.09 -2.98 -1.14; O 1.89 -2.56 0.41; C 2.41 2.04 -0.79"}, "hops": [{"top_eV": 2.6, "neighbours_at_the_top_Å": "H 1.32, O 1.56", "next_site_eV": 1.66, "neighbours_there_Å": "H 1.34, O 1.58, O 1.61", "guest_moves_Å": 3.8, "film's_largest_move_Å": 4.6}, {"top_eV": 2.68, "neighbours_at_the_top_Å": "H 1.32, O 1.56, O 2.15", "next_site_eV": 2.2, "neighbours_there_Å": "H 1.33, O 1.60, O 1.63", "guest_moves_Å": 2.2, "film's_largest_move_Å": 2.4}, {"top_eV": 2.71, "neighbours_at_the_top_Å": "H 1.33, O 1.69, O 1.73", "next_site_eV": 1.43, "neighbours_there_Å": "H 1.33, O 1.61, O 1.63", "guest_moves_Å": 3.5, "film's_largest_move_Å": 2.6, "lesser_sites_passed": 2}, {"top_eV": 2.0, "neighbours_at_the_top_Å": "H 1.34, O 1.64, O 1.84", "next_site_eV": 1.42, "neighbours_there_Å": "H 1.34, O 1.58, O 1.62", "guest_moves_Å": 2.5, "film's_largest_move_Å": 3.1}, {"top_eV": 2.51, "neighbours_at_the_top_Å": "H 1.33, O 1.61, O 1.96, O 2.12", "next_site_eV": 2.19, "neighbours_there_Å": "H 1.32, O 1.59, O 1.62", "guest_moves_Å": 2.7, "film's_largest_move_Å": 3.1}], "film's_bonds_changed_at_the_end": "none", "lasting_change_in_the_film_eV": 3.11}}, "cell 3": {"search": "12 paths that a learned potential proposed, 563 pulls (80 of them drawing together atoms of the film that had lost a bond) and 24 bands met 298 sites and 71 converged saddles, in 29,123 force calls, of which the last 7,519 gained little or nothing.", "barrier_eV": {"r²SCAN": 3.0, "r²SCAN+rVV10": 2.96, "PBEsol": 2.88, "HSE06": 3.09, "DD-PBE0": 3.15}, "r²SCAN": {"lowest_site": {"film's_bonds_changed": {"broken": {"Si–O": 1, "C–H": 1}, "made": {"Si–H": 1}}, "neighbours_Å": "O 1.41, C 1.66", "guest's_Bader_charge_e": 1.73, "cell's_moment_μB": 0, "film's_strain_energy_eV": 6.81, "atoms_within_3.6_Å_of_the_guest_xyz": "O 0.32 1.37 -0.16; C -0.33 -1.62 0.20; H -0.05 -2.00 -0.80; Si -2.13 -1.97 0.36; O -2.86 -0.50 0.38; Si 0.12 2.91 -0.53; Si 0.68 -2.66 1.30; H 0.25 0.37 3.32; O -1.99 -0.59 -2.77; O 0.53 -1.07 -3.32; O 2.58 0.20 -2.44; H 2.64 2.23 -0.89; O 0.96 -2.04 2.78"}, "highest_top": {"distance_from_the_lowest_site_Å": 7.6, "film's_bonds_changed_since_then": {"broken": {"Si–H": 1, "C–H": 1}, "made": {"Si–O": 1, "C–H": 1}}, "neighbours_Å": "H 1.31, O 1.55", "guest's_Bader_charge_e": 1.72, "cell's_moment_μB": 0, "highest_filled_level": {"over_the_film's_valence_edge_eV": 2.69, "share_on_the_guest": 0.02}, "film's_strain_energy_eV": 5.94, "atoms_within_3.6_Å_of_the_guest_xyz": "H 0.13 -0.24 -1.28; O -0.20 0.12 1.53; O -1.27 2.04 -0.68; O -0.43 -2.33 1.03; Si -0.54 -1.39 2.33; H 1.73 2.12 0.72; Si -0.05 1.68 2.30; C 0.83 2.69 0.99; O -1.42 -2.46 -1.39; Si -0.35 -3.14 -0.41; Si -0.08 3.17 -0.57; O 1.12 -3.00 -0.92; C 3.25 -0.98 -0.77"}, "hops": [{"top_eV": 1.38, "neighbours_at_the_top_Å": "O 1.47, H 1.64, O 1.69, C 1.75", "next_site_eV": 0.14, "neighbours_there_Å": "O 1.48, C 1.76, O 1.85", "guest_moves_Å": 1.2, "film's_largest_move_Å": 2.3, "lesser_sites_passed": 1}, {"top_eV": 2.72, "neighbours_at_the_top_Å": "H 1.32, H 1.55, O 1.78", "next_site_eV": 0.64, "neighbours_there_Å": "H 1.35, O 1.73, C 1.76", "guest_moves_Å": 2.8, "film's_largest_move_Å": 5.2, "lesser_sites_passed": 6}, {"top_eV": 2.48, "neighbours_at_the_top_Å": "H 1.50, H 1.51, O 1.65, C 1.77", "next_site_eV": 0.58, "neighbours_there_Å": "H 1.34, O 1.69, C 1.78", "guest_moves_Å": 1.5, "film's_largest_move_Å": 2.5, "lesser_sites_passed": 1}, {"top_eV": 2.25, "neighbours_at_the_top_Å": "H 1.33, O 1.65, O 1.79, Si 2.14", "next_site_eV": 1.2, "neighbours_there_Å": "H 1.36, O 1.67, O 1.71, O 1.80", "guest_moves_Å": 4.3, "film's_largest_move_Å": 6.7, "lesser_sites_passed": 1}, {"top_eV": 1.99, "top_is": "a site with next to no barrier beside it", "neighbours_at_the_top_Å": "H 1.33, O 1.74, O 1.78, O 1.80, Si 2.17", "next_site_eV": 0.91, "neighbours_there_Å": "H 1.32, C 1.67", "guest_moves_Å": 5.4, "film's_largest_move_Å": 6.8, "lesser_sites_passed": 4}, {"top_eV": 3.0, "neighbours_at_the_top_Å": "H 1.31, O 1.55", "next_site_eV": 2.41, "neighbours_there_Å": "H 1.34, O 1.71, O 1.78, O 1.98", "guest_moves_Å": 5.3, "film's_largest_move_Å": 5.1, "lesser_sites_passed": 3}], "film's_bonds_changed_at_the_end": {"broken": {"Si–H": 1, "C–H": 1}, "made": {"Si–O": 1, "C–H": 1}}, "lasting_change_in_the_film_eV": -1.7}}}, "doubts": ["Some of these results are doubtful; see the notes after them."], "notes_on_the_results": {"doubts": ["At the highest top in cell 2, in r²SCAN, r²SCAN+rVV10 and PBEsol, an electron lies in the film, away from the guest.", "In cell 2 the guest leaves the film damaged, so a lower way probably exists, which may be a collective one."]}, "run_times": ["further relaxations at one charge, in r²SCAN at the searches' cutoff, in our DFT code, 3 runs (129 atoms): 990 to 1,139 s each on 8 vCPUs (AMD EPYC).", "a stretch of the search for hops, in r²SCAN at the searches' cutoff, in our DFT code, 10 runs (129 atoms): 3,001 to 7,418 s each on 16 vCPUs (AMD EPYC, AMD EPYC 9755, Intel Xeon, Intel Xeon 6975P-C).", "searches for saddles and their ends with a learned potential, and not DFT, 6 runs (129 atoms): 543 to 760 s each on one shared H100.", "saddles from proposed paths, in r²SCAN at the searches' cutoff, in our DFT code, 3 runs (129 atoms): 4,591 to 6,720 s each on 8 vCPUs (AMD EPYC, Intel Xeon).", "bands that could complete a lower chain, in r²SCAN at the searches' cutoff, in our DFT code, 2 runs (129 atoms): 42 to 52 s each on one H100.", "single points in r²SCAN, with the search for lower states, in our DFT code, 11 runs (128 to 129 atoms): 77 to 1,090 s each on 8 vCPUs (AMD EPYC 9755, Intel Xeon).", "single points in r²SCAN, then r²SCAN+rVV10, then PBEsol, with the search for lower states, in our DFT code, 7 runs (129 atoms): 84 to 235 s each on 8 vCPUs (AMD EPYC 9755, Intel Xeon).", "single points in HSE06, then DD-PBE0, with the search for lower states, in our DFT code, 7 runs (129 atoms): 14 to 23 s each on one H100.", "relaxations of the film with the guest taken out, in r²SCAN at the searches' cutoff, in our DFT code, 3 runs (128 atoms): 248 to 1,364 s each on 4 vCPUs (AMD EPYC 9755, Intel Xeon).", "a stretch of the search for hops, in r²SCAN at the searches' cutoff, in our DFT code (129 atoms): 445 s on one H100."]}